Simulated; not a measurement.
{"series": "on hydroxylated bixbyite In₂O₃(111), with 3.4 bridging OH per nm²: InL₃ binds at O–H and loses L as HL", "what_changes": "the ligand L", "about": "These values are gathered from the members' own records, and the series may have further members that aren't given here. A pair of members is compared in the methods that have both. The methods disagree on it if two put it in opposite orders, each by more than any stated margin, and it's otherwise too close to tell if one is within that margin. Signs are counted likewise. A percentage is null where the mean size is within the margin. Agreement between methods doesn't show that they're right.", "quantities": [{"quantity": "the barrier from the lowest earlier minimum on the surface to the saddle, in eV", "methods_and_checks": ["Plane-wave PAW DFT on slabs in the DFT code, with no zero-point terms. A learned potential proposed the structures, r²SCAN+rVV10 converged them, and any other method is a single point on those. This sort of step missed our check against measurements. Against 4 measured apparent activation energies, of silanes with silica's OH and of water with Al–CH₃, with zero-point terms added, r²SCAN+rVV10 was off by 0.27 eV on average (31% of their mean size), and too low in 2. On the same structures the error was 0.26 eV (30%) in HSE06-D3(BJ), 0.28 eV (33%) in rev-vdW-DF2, 0.48 eV (56%) in RPBE. Of 5 differences over 0.3 eV between those cases, r²SCAN+rVV10 had the right sign in 3, and was off by 0.45 eV (55%) on average. One reference was measured in supercritical CO₂, and one is our slope through two measured rates. No barrier of a metal precursor, or on a nitride, was checked. As a rough test of energies, one molecule's ligand exchanges in r²SCAN+rVV10 released this share of a whole cycle's measured heat, which includes the film's condensation: 72% for Al₂O₃. RPBE has no dispersion term, so can put a state that dispersion binds, as it does a large adsorbed molecule, far too high. The methods' agreement is therefore also counted without it."], "members": [{"member": "Br (monomer)", "note": "Its own record lists a doubt. Its saddle is very loose, or another motion's.", "r²SCAN+rVV10": 2.05, "HSE06-D3(BJ)": 2.07, "rev-vdW-DF2": 1.71, "RPBE": 1.37, "ωB97M-V": 2.05}, {"member": "Cl (monomer)", "note": "Its own record lists a doubt. Its saddle is very loose, or another motion's.", "r²SCAN+rVV10": 1.76, "HSE06-D3(BJ)": 1.74, "rev-vdW-DF2": 1.56, "RPBE": 1.41, "ωB97M-V": 1.79}, {"member": "I (monomer)", "note": "The path rises with no saddle."}, {"member": "Me", "note": "Its own record lists a doubt. Its largest rise ends at a product far above its lowest.", "r²SCAN+rVV10": 0.78, "HSE06-D3(BJ)": 0.89, "rev-vdW-DF2": 0.59, "RPBE": 0.47, "ωB97M-V": 1.05}, {"member": "NMe₂ (monomer)", "note": "A path with no barrier was found. "}, {"member": "acac", "note": "Its own record lists a doubt. Its largest rise ends at a product far above its lowest.", "r²SCAN+rVV10": 0.62, "HSE06-D3(BJ)": 0.55, "rev-vdW-DF2": 0.47, "RPBE": 0.46, "ωB97M-V": 0.59}], "agreement": {"margin": 0.03, "all methods but RPBE": {"on_each_member's_sign": {"agree": 4, "disagree": 0}, "on_each_pair's_order": {"agree": 6, "disagree": 0}}, "all methods": {"on_each_member's_sign": {"agree": 4, "disagree": 0}, "on_each_pair's_order": {"agree": 4, "disagree": 1, "too_close_to_tell": 1}}, "HSE06-D3(BJ) against r²SCAN+rVV10": {"on_each_member's_sign": {"agree": 4, "disagree": 0}, "on_each_pair's_order": {"agree": 6, "disagree": 0}, "mean_difference": 0.01, "mean_absolute_difference_as_percent_of_the_mean_size": 4.2, "mean_absolute_difference_in_changes_between_members_as_percent_of_their_mean_size": 11.0}, "rev-vdW-DF2 against r²SCAN+rVV10": {"on_each_member's_sign": {"agree": 4, "disagree": 0}, "on_each_pair's_order": {"agree": 6, "disagree": 0}, "mean_difference": -0.22, "mean_absolute_difference_as_percent_of_the_mean_size": 16.9, "mean_absolute_difference_in_changes_between_members_as_percent_of_their_mean_size": 11.0}, "ωB97M-V against r²SCAN+rVV10": {"on_each_member's_sign": {"agree": 4, "disagree": 0}, "on_each_pair's_order": {"agree": 6, "disagree": 0}, "mean_difference": 0.0675, "mean_absolute_difference_as_percent_of_the_mean_size": 6.3, "mean_absolute_difference_in_changes_between_members_as_percent_of_their_mean_size": 17.6}, "RPBE against r²SCAN+rVV10": {"on_each_member's_sign": {"agree": 4, "disagree": 0}, "on_each_pair's_order": {"agree": 4, "disagree": 1, "too_close_to_tell": 1}, "mean_difference": -0.375, "mean_absolute_difference_as_percent_of_the_mean_size": 28.8, "mean_absolute_difference_in_changes_between_members_as_percent_of_their_mean_size": 30.4}}}, {"quantity": "the largest rise on the whole way from the reactants to the products, any desorption included, in eV", "methods_and_checks": ["Plane-wave PAW DFT on slabs in the DFT code, with no zero-point terms. A learned potential proposed the structures, r²SCAN+rVV10 converged them, and any other method is a single point on those. This sort of step missed our check against measurements. Against 4 measured apparent activation energies, of silanes with silica's OH and of water with Al–CH₃, with zero-point terms added, r²SCAN+rVV10 was off by 0.27 eV on average (31% of their mean size), and too low in 2. On the same structures the error was 0.26 eV (30%) in HSE06-D3(BJ), 0.28 eV (33%) in rev-vdW-DF2, 0.48 eV (56%) in RPBE. Of 5 differences over 0.3 eV between those cases, r²SCAN+rVV10 had the right sign in 3, and was off by 0.45 eV (55%) on average. One reference was measured in supercritical CO₂, and one is our slope through two measured rates. No barrier of a metal precursor, or on a nitride, was checked. As a rough test of energies, one molecule's ligand exchanges in r²SCAN+rVV10 released this share of a whole cycle's measured heat, which includes the film's condensation: 72% for Al₂O₃. RPBE has no dispersion term, so can put a state that dispersion binds, as it does a large adsorbed molecule, far too high. The methods' agreement is therefore also counted without it."], "members": [{"member": "Br (monomer)", "note": "Its own record lists a doubt.", "r²SCAN+rVV10": 2.36, "HSE06-D3(BJ)": 2.42, "rev-vdW-DF2": 1.95, "RPBE": 1.37, "ωB97M-V": 2.34}, {"member": "Cl (monomer)", "note": "Its own record lists a doubt.", "r²SCAN+rVV10": 2.26, "HSE06-D3(BJ)": 2.24, "rev-vdW-DF2": 1.98, "RPBE": 1.47, "ωB97M-V": 2.26}, {"member": "I (monomer)", "note": "No saddle was found. Its own record lists a doubt.", "r²SCAN+rVV10": 2.21, "HSE06-D3(BJ)": 2.32, "rev-vdW-DF2": 2.0, "RPBE": 1.52, "ωB97M-V": 2.26}, {"member": "Me", "note": "Its own record lists a doubt. Its largest rise ends at a product far above its lowest.", "r²SCAN+rVV10": 0.79, "HSE06-D3(BJ)": 0.89, "rev-vdW-DF2": 0.65, "RPBE": 0.47, "ωB97M-V": 1.05}, {"member": "NMe₂ (monomer)", "note": "A path with no barrier was found. The rise from the adsorbed complex is unknown."}, {"member": "acac", "note": "Its own record lists a doubt. Its largest rise ends at a product far above its lowest.", "r²SCAN+rVV10": 1.63, "HSE06-D3(BJ)": 1.41, "rev-vdW-DF2": 1.15, "RPBE": 1.75, "ωB97M-V": 1.72}], "agreement": {"margin": 0.03, "all methods but RPBE": {"on_each_member's_sign": {"agree": 5, "disagree": 0}, "on_each_pair's_order": {"agree": 7, "disagree": 2, "too_close_to_tell": 1}}, "all methods": {"on_each_member's_sign": {"agree": 5, "disagree": 0}, "on_each_pair's_order": {"agree": 4, "disagree": 6}}, "HSE06-D3(BJ) against r²SCAN+rVV10": {"on_each_member's_sign": {"agree": 5, "disagree": 0}, "on_each_pair's_order": {"agree": 9, "disagree": 1}, "mean_difference": 0.006, "mean_absolute_difference_as_percent_of_the_mean_size": 5.5, "mean_absolute_difference_in_changes_between_members_as_percent_of_their_mean_size": 20.7}, "rev-vdW-DF2 against r²SCAN+rVV10": {"on_each_member's_sign": {"agree": 5, "disagree": 0}, "on_each_pair's_order": {"agree": 7, "disagree": 1, "too_close_to_tell": 2}, "mean_difference": -0.304, "mean_absolute_difference_as_percent_of_the_mean_size": 16.4, "mean_absolute_difference_in_changes_between_members_as_percent_of_their_mean_size": 23.3}, "ωB97M-V against r²SCAN+rVV10": {"on_each_member's_sign": {"agree": 5, "disagree": 0}, "on_each_pair's_order": {"agree": 9, "disagree": 0, "too_close_to_tell": 1}, "mean_difference": 0.076, "mean_absolute_difference_as_percent_of_the_mean_size": 4.5, "mean_absolute_difference_in_changes_between_members_as_percent_of_their_mean_size": 17.2}, "RPBE against r²SCAN+rVV10": {"on_each_member's_sign": {"agree": 5, "disagree": 0}, "on_each_pair's_order": {"agree": 4, "disagree": 6}, "mean_difference": -0.534, "mean_absolute_difference_as_percent_of_the_mean_size": 31.5, "mean_absolute_difference_in_changes_between_members_as_percent_of_their_mean_size": 71.4}}}, {"quantity": "the saddle's energy from the gas, in eV"}, {"quantity": "the adsorption energy, in eV", "methods_and_checks": ["Plane-wave PAW DFT on slabs in the DFT code, with no zero-point terms. A learned potential proposed the structures, r²SCAN+rVV10 converged them, and any other method is a single point on those. This sort of step missed our check against measurements. Against 4 measured apparent activation energies, of silanes with silica's OH and of water with Al–CH₃, with zero-point terms added, r²SCAN+rVV10 was off by 0.27 eV on average (31% of their mean size), and too low in 2. On the same structures the error was 0.26 eV (30%) in HSE06-D3(BJ), 0.28 eV (33%) in rev-vdW-DF2, 0.48 eV (56%) in RPBE. Of 5 differences over 0.3 eV between those cases, r²SCAN+rVV10 had the right sign in 3, and was off by 0.45 eV (55%) on average. One reference was measured in supercritical CO₂, and one is our slope through two measured rates. No barrier of a metal precursor, or on a nitride, was checked. As a rough test of energies, one molecule's ligand exchanges in r²SCAN+rVV10 released this share of a whole cycle's measured heat, which includes the film's condensation: 72% for Al₂O₃. RPBE has no dispersion term, so can put a state that dispersion binds, as it does a large adsorbed molecule, far too high. The methods' agreement is therefore also counted without it."], "members": [{"member": "Br (monomer)", "note": "Its own record lists a doubt.", "r²SCAN+rVV10": -2.66, "HSE06-D3(BJ)": -2.73, "rev-vdW-DF2": -2.11, "RPBE": -0.76, "ωB97M-V": -2.58}, {"member": "Cl (monomer)", "note": "Its own record lists a doubt.", "r²SCAN+rVV10": -2.83, "HSE06-D3(BJ)": -2.81, "rev-vdW-DF2": -2.26, "RPBE": -0.97, "ωB97M-V": -2.74}, {"member": "I (monomer)", "note": "Its own record lists a doubt.", "r²SCAN+rVV10": -2.53, "HSE06-D3(BJ)": -2.83, "rev-vdW-DF2": -2.08, "RPBE": -0.74, "ωB97M-V": -2.58}, {"member": "Me", "note": "Its own record lists a doubt. Its largest rise ends at a product far above its lowest.", "r²SCAN+rVV10": -1.56, "HSE06-D3(BJ)": -1.59, "rev-vdW-DF2": -1.18, "RPBE": -0.02, "ωB97M-V": -1.56}, {"member": "NMe₂ (monomer)", "note": "Its own record lists a doubt. In its adsorbed state a bond of the surface's own has already changed.", "r²SCAN+rVV10": -3.31, "HSE06-D3(BJ)": -3.14, "rev-vdW-DF2": -2.63, "RPBE": -0.13}, {"member": "acac", "note": "Its own record lists a doubt. Its largest rise ends at a product far above its lowest.", "r²SCAN+rVV10": -2.03, "HSE06-D3(BJ)": -2.07, "rev-vdW-DF2": -1.48, "RPBE": 1.29, "ωB97M-V": -2.14}], "agreement": {"margin": 0.03, "all methods but RPBE": {"on_each_member's_sign": {"agree": 6, "disagree": 0}, "on_each_pair's_order": {"agree": 13, "disagree": 1, "too_close_to_tell": 1}}, "all methods": {"on_each_member's_sign": {"agree": 4, "disagree": 1, "too_close_to_tell": 1}, "on_each_pair's_order": {"agree": 9, "disagree": 5, "too_close_to_tell": 1}}, "HSE06-D3(BJ) against r²SCAN+rVV10": {"on_each_member's_sign": {"agree": 6, "disagree": 0}, "on_each_pair's_order": {"agree": 13, "disagree": 1, "too_close_to_tell": 1}, "mean_difference": -0.0417, "mean_absolute_difference_as_percent_of_the_mean_size": 4.2, "mean_absolute_difference_in_changes_between_members_as_percent_of_their_mean_size": 23.3}, "rev-vdW-DF2 against r²SCAN+rVV10": {"on_each_member's_sign": {"agree": 6, "disagree": 0}, "on_each_pair's_order": {"agree": 14, "disagree": 0, "too_close_to_tell": 1}, "mean_difference": 0.53, "mean_absolute_difference_as_percent_of_the_mean_size": 21.3, "mean_absolute_difference_in_changes_between_members_as_percent_of_their_mean_size": 16.5}, "ωB97M-V against r²SCAN+rVV10": {"on_each_member's_sign": {"agree": 5, "disagree": 0}, "on_each_pair's_order": {"agree": 9, "disagree": 0, "too_close_to_tell": 1}, "mean_difference": 0.002, "mean_absolute_difference_as_percent_of_the_mean_size": 2.8, "mean_absolute_difference_in_changes_between_members_as_percent_of_their_mean_size": 16.7}, "RPBE against r²SCAN+rVV10": {"on_each_member's_sign": {"agree": 4, "disagree": 1, "too_close_to_tell": 1}, "on_each_pair's_order": {"agree": 10, "disagree": 4, "too_close_to_tell": 1}, "mean_difference": 2.27, "mean_absolute_difference_as_percent_of_the_mean_size": 91.1, "mean_absolute_difference_in_changes_between_members_as_percent_of_their_mean_size": 116.2}}}, {"quantity": "the reaction energy, in eV", "methods_and_checks": ["Plane-wave PAW DFT on slabs in the DFT code, with no zero-point terms. A learned potential proposed the structures, r²SCAN+rVV10 converged them, and any other method is a single point on those. This sort of step missed our check against measurements. Against 4 measured apparent activation energies, of silanes with silica's OH and of water with Al–CH₃, with zero-point terms added, r²SCAN+rVV10 was off by 0.27 eV on average (31% of their mean size), and too low in 2. On the same structures the error was 0.26 eV (30%) in HSE06-D3(BJ), 0.28 eV (33%) in rev-vdW-DF2, 0.48 eV (56%) in RPBE. Of 5 differences over 0.3 eV between those cases, r²SCAN+rVV10 had the right sign in 3, and was off by 0.45 eV (55%) on average. One reference was measured in supercritical CO₂, and one is our slope through two measured rates. No barrier of a metal precursor, or on a nitride, was checked. As a rough test of energies, one molecule's ligand exchanges in r²SCAN+rVV10 released this share of a whole cycle's measured heat, which includes the film's condensation: 72% for Al₂O₃. RPBE has no dispersion term, so can put a state that dispersion binds, as it does a large adsorbed molecule, far too high. The methods' agreement is therefore also counted without it."], "members": [{"member": "Br (monomer)", "note": "Its own record lists a doubt.", "r²SCAN+rVV10": -0.55, "HSE06-D3(BJ)": -0.71, "rev-vdW-DF2": -0.36, "RPBE": 0.2, "ωB97M-V": -0.53}, {"member": "Cl (monomer)", "note": "Its own record lists a doubt.", "r²SCAN+rVV10": -0.79, "HSE06-D3(BJ)": -0.93, "rev-vdW-DF2": -0.6, "RPBE": -0.09, "ωB97M-V": -0.75}, {"member": "I (monomer)", "note": "Its own record lists a doubt.", "r²SCAN+rVV10": -0.41, "HSE06-D3(BJ)": -0.61, "rev-vdW-DF2": -0.23, "RPBE": 0.41, "ωB97M-V": -0.42}, {"member": "Me", "note": "Its own record lists a doubt. Its largest rise ends at a product far above its lowest.", "r²SCAN+rVV10": -2.13, "HSE06-D3(BJ)": -2.14, "rev-vdW-DF2": -1.93, "RPBE": -1.34, "ωB97M-V": -2.01}, {"member": "NMe₂ (monomer)", "note": "Its own record lists a doubt.", "r²SCAN+rVV10": -2.28, "HSE06-D3(BJ)": -2.4, "rev-vdW-DF2": -1.91, "RPBE": -0.68}, {"member": "acac", "note": "Its own record lists a doubt. Its largest rise ends at a product far above its lowest.", "r²SCAN+rVV10": -1.14, "HSE06-D3(BJ)": -1.38, "rev-vdW-DF2": -0.99, "RPBE": 0.29, "ωB97M-V": -1.12}], "agreement": {"margin": 0.03, "all methods but RPBE": {"on_each_member's_sign": {"agree": 6, "disagree": 0}, "on_each_pair's_order": {"agree": 14, "disagree": 0, "too_close_to_tell": 1}}, "all methods": {"on_each_member's_sign": {"agree": 3, "disagree": 3}, "on_each_pair's_order": {"agree": 12, "disagree": 3}}, "HSE06-D3(BJ) against r²SCAN+rVV10": {"on_each_member's_sign": {"agree": 6, "disagree": 0}, "on_each_pair's_order": {"agree": 15, "disagree": 0}, "mean_difference": -0.145, "mean_absolute_difference_as_percent_of_the_mean_size": 11.9, "mean_absolute_difference_in_changes_between_members_as_percent_of_their_mean_size": 9.8}, "rev-vdW-DF2 against r²SCAN+rVV10": {"on_each_member's_sign": {"agree": 6, "disagree": 0}, "on_each_pair's_order": {"agree": 14, "disagree": 0, "too_close_to_tell": 1}, "mean_difference": 0.213, "mean_absolute_difference_as_percent_of_the_mean_size": 17.5, "mean_absolute_difference_in_changes_between_members_as_percent_of_their_mean_size": 8.0}, "ωB97M-V against r²SCAN+rVV10": {"on_each_member's_sign": {"agree": 5, "disagree": 0}, "on_each_pair's_order": {"agree": 10, "disagree": 0}, "mean_difference": 0.038, "mean_absolute_difference_as_percent_of_the_mean_size": 4.2, "mean_absolute_difference_in_changes_between_members_as_percent_of_their_mean_size": 6.9}, "RPBE against r²SCAN+rVV10": {"on_each_member's_sign": {"agree": 3, "disagree": 3}, "on_each_pair's_order": {"agree": 12, "disagree": 3}, "mean_difference": 1.01, "mean_absolute_difference_as_percent_of_the_mean_size": 83.4, "mean_absolute_difference_in_changes_between_members_as_percent_of_their_mean_size": 45.5}}}]}